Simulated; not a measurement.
{"fragment": "CCHCHCHC", "formula": "C5H3", "face": "IrAl(110)", "about": "Part of a network of reactions for the thermal atomic layer deposition of IrAl on itself. The slab was cut from the crystal at rev-vdW-DF2's lattice (a = 3.006 Å), and is 6.5 Å thick, with its lowest 50% of atoms held and Al and Ir outermost. In rev-vdW-DF2 it had the lowest surface energy, by only 1 to 3%, of 8 endings of 5 low-index faces that aren't polar, each in its smallest cell, at chemical potentials midway between those of the film's equilibria with its two neighbouring solids. In rev-vdW-DF2's tests of this slab with Cl, CO and an adatom, a finer k-mesh than the energies' moved an energy of adsorption by up to 0.04 eV (2.2%), a wider cell (where the site was the same) by 0.02 eV (1.0%), and more held layers by 0.08 eV (4.1%), where the percentages are of those energies' mean size.", "method": "Plane-wave PAW DFT. rev-vdW-DF2 made the structures and vibrations, from starts that learned potentials proposed, and r²SCAN+rVV10, optB88-vdW and RPBE are single points on those structures. optB88-vdW is close kin to rev-vdW-DF2, so their agreement shows little, and RPBE has no dispersion, so it binds large fragments too weakly. A star marks what is adsorbed. Each fragment is alone in its cell on a clean face, where a film that grows is crowded and rough. Energies are electronic, with no zero-point energy unless they say so. The slab is Al32Ir32, with its lowest 32 atoms held, in a cell of 1.02 nm² by 22.5 Å, with a dipole correction. Its k-mesh is 2×2 shifted for structures and 3×3 for energies, which are extrapolated from a Gaussian smearing of 0.2 eV. Each energy had a search for lower electronic states. rev-vdW-DF2's also tested for a magnet, and the other methods have spin only where it found one. Free molecules and solids were relaxed in rev-vdW-DF2 too, in cells and meshes of their own, and each method has one cutoff for them and the slab. Atoms count as bonded within 1.22 times the sum of their covalent radii plus 0.1 Å, and hollows of different stacking aren't told apart. Wavenumbers are with the slab held still, so by the reduced mass the stretch of a bond to one of its atoms is too low, by up to about half where that atom is much the lighter.", "search": "The learned potential PET-MAD relaxed 112 starts, which were made by docking it at random sites. It then tried 96 changes to the lowest. Another learned potential relaxed 144 more starts. DFT relaxed 2 of the proposed structures.", "known_errors": ["Against 9 binding energies of H, O and small molecules on Ru, Rh and Ir, derived from measurements, the mean absolute error was 0.33 eV (29% of the mean size) in rev-vdW-DF2, 0.49 (43%) in r²SCAN+rVV10, 0.33 (29%) in optB88-vdW and 0.29 (25%) in RPBE. In rev-vdW-DF2, all of them were too strong. RPBE's error is mostly that of NH₃ and two alkanes, which it binds too weakly or not at all. In rev-vdW-DF2, 7 differences between them of over 0.2 eV (0.61 on average) were 25% off, and 100% had the right sign. So rev-vdW-DF2 missed our pass mark (0.2 eV and 25%, with differences under 50% off and 85% right in sign). Trends between faces are barely tested. No measured case had a halogen, a precursor or a large ligand, or was on Mo or a compound.", "A random 75 early fragments were searched again, about three times as hard and from another seed. In rev-vdW-DF2 that found a state over 0.1 eV lower (3% of a mean formation energy) in 6 of them, by at most 0.8 eV. The larger ones among them had had about 50 to 65 starts on PET-MAD, where later ones have 112."], "first_starts_that_became_something_else_on_PET-MAD": {"cyclo[CCCHCHCH]*": 8, "CHCCHCHC*": 3, "cyclo[CCH(CHC)CH]*": 1}, "formation_energy_eV": {"reaction": "5 CH4(g) → CCHCHCHC* + 8.5 H2(g)", "rev-vdW-DF2": 5.67, "r²SCAN+rVV10": 6.3, "optB88-vdW": 5.76, "RPBE": 7.06, "range": "1.39 eV, 22% of their mean size (0.63 eV without RPBE)", "signs": "agree"}, "in_rev-vdW-DF2": {"bonded": "C to 1 Al and 2 Ir (×2)", "bonds_to_the_slab_Å": {"C1–Ir(s)": [2.02, 2.04], "C1–Al(s)": [2.27], "C8–Ir(s)": [2.02, 2.04], "C8–Al(s)": [2.27]}, "own_bonds_Å": {"C1–C2": 1.39, "C2–H3": 1.1, "C2–C4": 1.41, "C4–H5": 1.09, "C4–C6": 1.41, "C6–H7": 1.09, "C6–C8": 1.39}, "bader_charge_e": -1.12, "bader_charges_e": {"C1": -0.61, "C2": -0.01, "H3": 0.05, "C4": -0.0, "H5": 0.04, "C6": -0.01, "H7": 0.05, "C8": -0.62}, "work_function_eV": {"clean": 5.22, "with_it": 4.49}, "d_band_centre_of_the_bonded_atoms_when_clean_eV": -1.69, "largest_move_of_a_slab_atom_Å": 0.21, "wavenumbers_cm-1": "72 161 215 283 360 380 438 498 543 603 724 853 857 948 999 1167 1203 1254 1339 1456 1482 3036 3040 3071", "poses_and_their_eV_above_it_on_the_structures_mesh": [["C to 1 Al and 2 Ir (×2)", 0.0], ["C to 1 Al and 2 Ir; C to 2 Al and 2 Ir", 0.75]], "structure_Å": "C1 0.00 0.00 1.27; C2 -0.24 0.40 2.58; H3 -0.94 -0.18 3.18; C4 0.34 1.53 3.18; H5 0.05 1.74 4.22; C6 1.21 2.46 2.58; H7 1.53 3.32 3.18; C8 1.67 2.37 1.27; Al(s) -1.55 1.03 -0.03; Ir(s) 1.26 0.89 -0.07; Ir(s) -0.44 -1.39 -0.13; Al(s) 0.19 3.49 -0.03; Ir(s) 2.83 3.24 -0.13"}, "run_times": ["a search for a fragment's poses with the learned potential PET-MAD (72 atoms): 287 s on 16 vCPUs (AMD EPYC).", "relaxations with a learned potential, and not DFT (72 atoms): 22 s on one shared H100.", "rev-vdW-DF2 relaxation of a slab, 3 runs (64 to 72 atoms): 18 to 246 s each on 16 vCPUs (AMD EPYC, Intel Xeon).", "rev-vdW-DF2 single point on a slab, with a search for lower electronic states, 3 runs (64 to 72 atoms): 18 to 173 s each on 16 vCPUs (AMD EPYC).", "r²SCAN+rVV10 single point on a slab, with a search for lower electronic states, 2 runs (64 to 72 atoms): 67 to 122 s each on 16 vCPUs (AMD EPYC, Intel Xeon).", "optB88-vdW single point on a slab, with a search for lower electronic states, 2 runs (64 to 72 atoms): 24 to 111 s each on 16 vCPUs (AMD EPYC, Intel Xeon).", "RPBE single point on a slab, with a search for lower electronic states, 2 runs (64 to 72 atoms): 18 to 85 s each on 16 vCPUs (AMD EPYC, Intel Xeon).", "rev-vdW-DF2 force constants of an adsorbate by finite differences in the DFT code, 2 runs (72 atoms): 723 to 972 s each on 16 vCPUs (Intel Xeon)."]}